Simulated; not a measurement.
{"formula": "Tl3PrSm2Se6", "space_group": "C2/m", "property": "band gap", "method": {"name": "HSE06, without phonons or spin–orbit coupling, but for the values that name the coupling", "program": "our DFT code", "known_error": "In our tests on six semiconductors with 4f electrons in the core, HSE06's gap was narrower than the measured one, mostly an edge of absorption, by 0.35 eV on average and by up to 0.6."}, "notes": ["Real 4f levels can lie within the gap, and absorb light below it.", "Coordinates of k are in the reciprocal axes of the conventional cell.", "The remaining notes are on the crystal's structure and ground state.", "Pr and Sm are calculated as trivalent, with their 4f electrons held in the core, so those moments and levels are left out. Their PAW files are pslibrary's, regenerated with an added f projector that was set by agreement with VASP.", "Sm's empty 4f level may really lie below the conduction band, and narrow the gap.", "The ground state's values with spin–orbit coupling are our DFT code's without it, plus the changes that VASP finds in r²SCAN, since our DFT code can't add it with our PAW files that hold 4f electrons in the core."], "structure": {"cell": {"a": 7.361, "b": 12.749, "c": 8.054, "beta": 107.73}, "sites": [["Tl", "2a", 0, 0, 0], ["Tl", "4g", 0, 0.3345, 0], ["Pr", "2d", 0, 0.5, 0.5], ["Sm", "4h", 0, 0.1668, 0.5], ["Se", "4i", 0.2315, 0, 0.7113], ["Se", "8j", 0.2403, 0.3306, 0.7126]], "relaxed_in": "r²SCAN+rVV10", "starting_structure": "a calculated one from the Alexandria database"}, "values": {"band_gap_eV": 1.65, "gap_type": "indirect", "valence_top_at": "zone-boundary point k = (0, 0, 0.5)", "conduction_bottom_at": "zone-boundary point k = (0.5, 0.5, −0.5)", "least_direct_gap_eV": 2.31, "least_direct_gap_at": "zone-boundary point k = (0, 0, 0.5)", "band_gap_with_spin_orbit_eV": 1.61, "least_direct_gap_with_spin_orbit_eV": 2.15}, "ground_state": {"method": "r²SCAN+rVV10", "program": "our DFT code", "energy_above_hull_meV_per_atom": 1, "band_gap_eV": 1.34, "band_gap_with_spin_orbit_eV": 1.3, "magnetic_order_without_4f_moments": "none"}, "notes_on_the_results": {"notes": ["The gap with spin–orbit coupling is HSE06's, less the 0.04 eV that the coupling takes from the gap in VASP's r²SCAN on this structure. That is only an estimate. The least direct gap with it is estimated in the same way. The coupling can't be added in our DFT code, since our PAW files with 4f electrons in the core are only scalar-relativistic."]}, "run_times": {"this_property": ["Our DFT code, HSE06 single point with band energies (12 atoms, 45 k-points, bands at 6 k-points): 7.5 min on 16 vCPUs (Intel Xeon)."]}}